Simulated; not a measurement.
{"material": "amorphous SiO₂/largely crystalline HfO₂ with an oxide layer of 50% Al and 50% Sc", "family": "dipole layers between amorphous silica and largely crystalline hafnia", "design": {"dopant": "Sc", "codopant": "Al", "share": 50}, "added_cations_1e14_per_cm2": {"Al": 3.63, "Sc": 3.63}, "method": "Learned potentials made this structure. NEP89 quenched the two films, and PET-MAD relaxed them, and then, with every mass set to 25 u, melted the middle of the stack at 5000 K, held it at 3200 K for 4.5 ps, cooled it to 1400 K in 9 ps and then to 100 K, and relaxed it. r²SCAN at 500 eV (PAW, Γ point, dipole correction) then relaxed it for up to 12 steps, towards 0.12 eV/Å. Atoms tagged 0 stayed where the potentials put them, and those tagged 2 moved as one body. The undoped stacks' and crystalline oxides' values were calculated beforehand in the DFT code, with the same PAW files. A threshold shift is the vacuum step of a blank, which is the same stack with a layer of HfO₂, less this stack's.", "check_against_measurements": "This method missed its check: for six elements, differences between mean shifts were 0.32 V off, where 0.25 was allowed and predicting no change gives 0.44. That supports a large change's direction, and not its size. The other quantities are unchecked. Measured with Al alone, in other stacks: +40 mV for each 10¹⁴/cm² (Suarez-Segovia et al., IEEE Electron Device Letters), and +0.12 V for 0.56 nm of its oxide (Zheng et al., IEEE Transactions on Electron Devices, 2022). Measured with Sc alone, in other stacks: −0.05 V for a whole film of its oxide, with fixed charge taken out (Adachi et al., ECS Transactions 11(4), 157, 2007).", "limits": "There is no silicon channel, gate metal or fixed charge, and the layer was put at the interface by hand. The potentials have no explicit long-range electrostatics. PET-MAD's energies favour large dipoles more than r²SCAN's do, so it probably exaggerates differences between layers. The slab's free faces can set its gap. The melt's height is fixed by an assumed volume for each oxide, which the added thickness mostly repeats.", "note": "This is one small glass. Its step scatters from glass to glass by 0.6 to 1.2 V, depending on the layer, so only the mean of many is a prediction. A state's shares are as the DFT code divides it among the atoms, and another division would give other shares.", "zero_of_the_shifts": "The blank only adds HfO₂ to HfO₂, which should shift nothing, yet its vacuum step lies 0.26 ± 0.05 V from that of the stack with no layer, for an unknown cause. So the zero of these shifts is unsure by about that much, and those from the blank were mostly more negative than the measured ones. This layer's mean shift is negative from the blank and positive from the stack with no layer, so the calculation doesn't show which way it moves a threshold.", "threshold_shift_of_all_cells_V": {"mean": -0.108, "standard_error": 0.071, "cells": 127, "mean_from_the_stack_with_no_layer": 0.156}, "r2SCAN": {"vacuum_step_hafnia_less_silica_eV": -1.212, "slab_gap_eV": 3.722, "highest_filled_state_shares": {"Si": 0.0, "O": 0.95, "Hf": 0.05, "Al": 0.0, "Sc": 0.0}, "lowest_empty_state_shares": {"Si": 0.02, "O": 0.35, "Hf": 0.28, "Al": 0.0, "Sc": 0.34}, "threshold_shift_V": -0.296, "largest_force_left_eV_per_angstrom": 0.075, "dopants": {"Al": {"effective_coordination_number": 4.4, "oxygen_bond_angstrom": 1.809, "share_of_its_oxygens_on_Si": 0.33, "share_of_its_oxygens_on_Hf": 0.53}, "Sc": {"effective_coordination_number": 4.61, "oxygen_bond_angstrom": 2.061, "share_of_its_oxygens_on_Si": 0.31, "share_of_its_oxygens_on_Hf": 0.69}}, "Si_O_Si_bridges": 40, "oxygens_on_one_Si": 16, "O_O_bonds": 0}, "structure_from_the_learned_potentials": {"cell_angstrom": [10.5, 10.5, 29.0], "elements": "Si O O O O O O Si O Si O O Si O Si Si O O O O O O O Si O Si Si Si O Si O O Si O Si O O O Si Si O O O O O O Si Si O O O O O O Si Si O O O O O Si Si O O O O Si O Si O Si O Hf Hf O Hf Hf Hf O O Hf Hf O O Hf Hf O Hf O O O O O O O Hf O Hf Hf O O O Hf O O O O O O Hf O O Hf O O O Hf O O O Hf O O O Hf O Hf O O O O O O O Hf Hf O Hf Hf O O O O O O O Al O O O O O Sc Sc Al O Sc Sc O Al O O Al", "tags": "00010101010100010110011010101001110000010110100111100011001011001011111012222121222122121121212221111221221122111111122222211221112121211221211111111111111111111111", "positions_angstrom": [[4.192, 7.309, 6.485], [10.113, 2.678, 7.161], [5.676, 0.878, 5.363], [6.071, 3.456, 11.37], [7.445, 2.252, 6.869], [5.677, 9.63, 12.7], [2.158, 2.069, 6.64], [9.814, 8.859, 11.448], [2.629, 6.923, 6.258], [3.156, 6.28, 12.475], [1.363, 6.406, 8.586], [4.061, 4.834, 12.273], [7.486, 5.762, 8.82], [6.693, 7.176, 8.706], [5.198, 10.013, 6.182], [8.143, 0.364, 9.996], [8.448, 8.192, 6.619], [3.198, 9.799, 11.762], [0.439, 8.276, 10.374], [10.499, 6.681, 6.218], [5.989, 3.708, 5.495], [3.884, 3.375, 9.999], [2.255, 6.468, 11.151], [3.377, 1.341, 7.435], [7.76, 6.5, 19.762], [1.363, 6.176, 6.958], [7.944, 7.968, 19.041], [5.959, 2.256, 6.246], [4.482, 1.711, 12.379], [1.162, 3.162, 7.321], [6.44, 9.789, 7.204], [7.775, 5.393, 10.369], [0.984, 6.749, 10.14], [9.171, 10.335, 11.132], [8.837, 1.728, 7.466], [5.156, 6.067, 6.126], [8.263, 9.516, 9.022], [6.666, 4.734, 7.866], [5.213, 7.354, 9.323], [8.188, 4.568, 16.981], [4.788, 8.552, 5.579], [6.785, 8.328, 14.977], [4.99, 5.82, 10.06], [4.737, 2.256, 7.346], [6.74, 0.917, 10.687], [1.644, 3.34, 8.877], [6.424, 5.077, 6.272], [6.025, 1.848, 11.857], [8.755, 5.424, 12.845], [2.461, 3.308, 15.076], [9.509, 4.926, 17.837], [8.926, 6.031, 8.136], [8.643, 1.626, 9.074], [3.774, 10.405, 6.852], [9.347, 4.983, 14.286], [8.885, 6.065, 11.359], [4.245, 7.67, 8.083], [7.83, 5.786, 5.771], [5.097, 8.514, 10.396], [1.404, 4.589, 6.635], [10.488, 5.89, 14.922], [4.513, 8.91, 11.862], [8.938, 6.659, 6.626], [8.978, 0.225, 6.854], [6.901, 1.584, 13.228], [2.813, 1.052, 8.933], [10.342, 5.745, 10.725], [2.555, 2.422, 9.838], [1.981, 1.99, 11.248], [4.818, 4.375, 10.823], [8.672, 7.671, 11.457], [8.029, 9.513, 7.411], [3.003, 2.294, 17.88], [9.571, 1.458, 23.21], [4.323, 9.291, 22.109], [0.824, 7.852, 23.634], [6.072, 1.456, 23.211], [9.883, 5.885, 19.591], [9.571, 6.707, 23.209], [4.054, 9.408, 20.052], [2.573, 8.174, 21.817], [7.82, 9.294, 22.112], [2.572, 6.704, 23.206], [4.232, 4.46, 19.999], [0.818, 5.411, 23.576], [0.822, 4.04, 22.108], [6.055, 5.126, 19.428], [7.817, 5.414, 23.582], [2.859, 0.707, 19.625], [4.695, 0.155, 15.505], [7.823, 2.606, 23.636], [4.652, 6.843, 19.068], [6.072, 2.926, 21.821], [4.484, 8.078, 16.662], [7.823, 7.855, 23.637], [4.321, 7.852, 23.635], [7.82, 4.044, 22.11], [8.057, 5.081, 15.367], [6.067, 6.945, 16.132], [6.508, 1.826, 19.678], [8.558, 1.326, 19.046], [2.572, 2.924, 21.815], [4.32, 2.603, 23.635], [2.852, 5.941, 19.476], [7.817, 0.164, 23.585], [9.56, 0.204, 21.625], [5.971, 0.401, 18.182], [3.465, 10.34, 17.808], [0.824, 2.602, 23.634], [2.567, 0.2, 21.624], [4.044, 4.112, 14.375], [9.465, 7.703, 18.506], [1.654, 8.129, 17.204], [9.206, 1.069, 16.962], [2.247, 5.111, 17.776], [0.976, 1.683, 19.504], [2.587, 5.868, 13.931], [0.822, 9.29, 22.108], [9.57, 8.178, 21.821], [6.067, 0.203, 21.625], [0.818, 0.161, 23.578], [4.322, 4.041, 22.108], [2.568, 5.45, 21.623], [5.776, 3.026, 18.263], [4.958, 5.61, 15.226], [6.072, 6.704, 23.21], [6.066, 5.453, 21.623], [5.057, 9.017, 18.45], [0.203, 2.478, 16.794], [1.061, 7.006, 19.587], [4.322, 0.161, 23.58], [6.853, 8.094, 17.832], [6.073, 8.177, 21.821], [4.475, 1.63, 20.062], [9.559, 5.454, 21.624], [4.751, 1.702, 17.083], [1.328, 3.31, 18.201], [9.571, 2.928, 21.821], [2.572, 1.454, 23.208], [6.317, 10.177, 14.465], [4.321, 5.41, 23.579], [7.486, 3.799, 20.021], [7.759, 9.228, 19.986], [0.794, 4.381, 19.923], [10.15, 10.158, 17.986], [6.856, 5.398, 17.477], [0.846, 9.63, 20.003], [10.062, 0.491, 19.711], [9.571, 3.356, 14.249], [5.369, 2.859, 15.356], [1.834, 8.617, 14.723], [1.827, 0.793, 13.707], [10.363, 0.424, 15.271], [7.413, 2.671, 14.842], [3.048, 9.353, 16.115], [0.76, 9.895, 14.102], [8.081, 2.976, 16.777], [1.572, 6.772, 15.57], [0.783, 2.254, 14.802], [7.651, 0.792, 15.603], [0.559, 8.584, 18.54], [4.186, 7.494, 12.618], [10.402, 9.036, 12.908], [2.888, 0.918, 12.286]]}, "structure_after_r2SCAN": {"cell_angstrom": [10.5, 10.5, 29.0], "elements": "Si O O O O O O Si O Si O O Si O Si Si O O O O O O O Si O Si Si Si O Si O O Si O Si O O O Si Si O O O O O O Si Si O O O O O O Si Si O O O O O Si Si O O O O Si O Si O Si O Hf Hf O Hf Hf Hf O O Hf Hf O O Hf Hf O Hf O O O O O O O Hf O Hf Hf O O O Hf O O O O O O Hf O O Hf O O O Hf O O O Hf O O O Hf O Hf O O O O O O O Hf Hf O Hf Hf O O O O O O O Al O O O O O Sc Sc Al O Sc Sc O Al O O Al", "tags": "00010101010100010110011010101001110000010110100111100011001011001011111012222121222122121121212221111221221122111111122222211221112121211221211111111111111111111111", "positions_angstrom": [[4.192, 7.309, 6.485], [10.113, 2.678, 7.161], [5.676, 0.878, 5.363], [6.123, 3.458, 11.259], [7.445, 2.252, 6.869], [5.762, 9.643, 12.611], [2.158, 2.069, 6.64], [9.858, 8.874, 11.405], [2.629, 6.923, 6.258], [3.231, 6.282, 12.438], [1.363, 6.406, 8.586], [4.128, 4.838, 12.198], [7.486, 5.762, 8.82], [6.693, 7.176, 8.706], [5.198, 10.013, 6.182], [8.157, 0.357, 9.983], [8.448, 8.192, 6.619], [3.274, 9.822, 11.708], [0.464, 8.302, 10.31], [10.499, 6.681, 6.218], [5.989, 3.708, 5.495], [3.902, 3.372, 9.948], [2.293, 6.499, 11.14], [3.377, 1.341, 7.435], [8.026, 6.471, 19.577], [1.363, 6.176, 6.958], [8.207, 7.926, 18.834], [5.959, 2.256, 6.246], [4.568, 1.764, 12.354], [1.162, 3.162, 7.321], [6.44, 9.789, 7.204], [7.789, 5.411, 10.366], [1.018, 6.773, 10.132], [9.192, 10.349, 11.122], [8.837, 1.728, 7.466], [5.156, 6.067, 6.126], [8.263, 9.516, 9.022], [6.666, 4.734, 7.866], [5.213, 7.354, 9.323], [8.393, 4.522, 16.85], [4.788, 8.552, 5.579], [7.012, 8.272, 14.796], [4.991, 5.82, 10.012], [4.737, 2.256, 7.346], [6.73, 0.892, 10.611], [1.644, 3.34, 8.877], [6.424, 5.077, 6.272], [6.095, 1.864, 11.78], [8.814, 5.425, 12.789], [2.636, 3.259, 14.978], [9.738, 4.887, 17.658], [8.926, 6.031, 8.136], [8.643, 1.626, 9.074], [3.774, 10.405, 6.852], [9.507, 4.976, 14.175], [8.917, 6.092, 11.324], [4.245, 7.67, 8.083], [7.83, 5.786, 5.771], [5.127, 8.533, 10.358], [1.404, 4.589, 6.635], [10.629, 5.899, 14.813], [4.573, 8.919, 11.826], [8.938, 6.659, 6.626], [8.978, 0.225, 6.854], [7.038, 1.599, 13.092], [2.813, 1.052, 8.933], [10.376, 5.773, 10.705], [2.568, 2.426, 9.829], [2.041, 2.012, 11.267], [4.853, 4.369, 10.752], [8.706, 7.697, 11.433], [8.029, 9.513, 7.411], [3.241, 2.262, 17.724], [9.844, 1.409, 23.013], [4.596, 9.243, 21.912], [1.098, 7.804, 23.436], [6.345, 1.408, 23.013], [10.134, 5.846, 19.407], [9.844, 6.659, 23.012], [4.318, 9.364, 19.855], [2.846, 8.126, 21.619], [8.094, 9.246, 21.915], [2.846, 6.655, 23.009], [4.469, 4.433, 19.802], [1.092, 5.363, 23.378], [1.095, 3.992, 21.91], [6.295, 5.102, 19.262], [8.09, 5.365, 23.385], [3.102, 0.664, 19.437], [4.939, 0.111, 15.346], [8.096, 2.558, 23.439], [4.901, 6.805, 18.864], [6.346, 2.878, 21.624], [4.73, 8.051, 16.466], [8.097, 7.807, 23.439], [4.595, 7.804, 23.438], [8.094, 3.995, 21.913], [8.221, 5.038, 15.248], [6.297, 6.891, 15.956], [6.756, 1.79, 19.504], [8.803, 1.293, 18.908], [2.846, 2.876, 21.618], [4.593, 2.554, 23.437], [3.092, 5.911, 19.276], [8.091, 0.116, 23.388], [9.833, 0.156, 21.428], [6.243, 0.363, 17.998], [3.731, 10.318, 17.619], [1.098, 2.554, 23.437], [2.841, 0.151, 21.427], [4.212, 4.064, 14.265], [9.726, 7.65, 18.294], [1.947, 8.105, 17.095], [9.39, 1.025, 16.826], [2.454, 5.106, 17.563], [1.216, 1.658, 19.339], [2.713, 5.833, 13.895], [1.096, 9.242, 21.911], [9.844, 8.13, 21.624], [6.341, 0.155, 21.427], [1.092, 0.113, 23.38], [4.595, 3.993, 21.91], [2.842, 5.401, 21.426], [6.014, 2.986, 18.096], [5.15, 5.568, 15.077], [6.346, 6.656, 23.012], [6.339, 5.404, 21.426], [5.312, 8.987, 18.251], [0.4, 2.422, 16.657], [1.302, 6.974, 19.432], [4.596, 0.113, 23.383], [7.11, 8.058, 17.632], [6.346, 8.129, 21.624], [4.726, 1.574, 19.87], [9.833, 5.405, 21.426], [4.994, 1.67, 16.932], [1.566, 3.265, 18.015], [9.845, 2.88, 21.624], [2.846, 1.406, 23.01], [6.551, 10.132, 14.326], [4.595, 5.362, 23.382], [7.745, 3.771, 19.828], [8.036, 9.181, 19.789], [1.072, 4.352, 19.726], [10.37, 10.111, 17.833], [7.075, 5.367, 17.333], [1.13, 9.605, 19.815], [10.318, 0.457, 19.536], [9.758, 3.357, 14.115], [5.566, 2.843, 15.23], [1.983, 8.559, 14.621], [2.018, 0.729, 13.699], [10.498, 0.394, 15.142], [7.601, 2.66, 14.708], [3.291, 9.325, 15.928], [0.914, 9.843, 14.029], [8.285, 2.933, 16.643], [1.74, 6.722, 15.522], [0.944, 2.226, 14.681], [7.835, 0.785, 15.45], [0.806, 8.554, 18.378], [4.253, 7.504, 12.582], [10.51, 9.036, 12.837], [3.001, 0.931, 12.253]]}, "run_times": ["melt and quench of 2 cells with the learned potential PET-MAD, 64 runs (164 atoms): 2,060 to 5,225 s each on 4 vCPUs (AMD EPYC, Intel Xeon).", "r²SCAN relaxation, 128 runs (164 atoms): 98 to 963 s each on 16 vCPUs (AMD EPYC, Intel Xeon).", "HSE06 single point, 4 runs (164 atoms): 377 to 1,376 s each on 16 vCPUs (AMD EPYC, Intel Xeon)."]}